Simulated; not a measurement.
{"step": "SiH2N(CH3)2* → SiHN(CH3)2* + H*", "face": "Mo₃Si(110)", "about": "Part of a network of reactions for the thermal atomic layer deposition of Mo3Si on itself. The slab was cut from the crystal at rev-vdW-DF2's lattice (a = 4.891 Å), and is 6.7 Å thick, with its lowest 44% of atoms held and Si outermost. In rev-vdW-DF2 it had the lowest surface energy of 15 endings of 5 low-index faces that aren't polar, each in its smallest cell, at chemical potentials midway between those of the film's equilibria with its two neighbouring solids. In rev-vdW-DF2's tests of this slab with Cl, CO and an adatom, a finer k-mesh than the energies' moved an energy of adsorption by up to 0.008 eV (0.5%), a wider cell (where the site was the same) by 0.005 eV (0.3%), and more held layers by 0.05 eV (3.1%), where the percentages are of those energies' mean size.", "method": "Plane-wave PAW DFT in our DFT code. rev-vdW-DF2 made the structures and vibrations, from starts that learned potentials proposed, and r²SCAN+rVV10, optB88-vdW and RPBE are single points on those structures. optB88-vdW is close kin to rev-vdW-DF2, so their agreement shows little, and RPBE has no dispersion, so it binds large fragments too weakly. A star marks what is adsorbed. Each fragment is alone in its cell on a clean face, where a film that grows is crowded and rough. Energies are electronic, with no zero-point energy unless they say so. The slab is Mo48Si24, with its lowest 32 atoms held, in a cell of 1.35 nm² by 25 Å, with a dipole correction. Its k-mesh is 2×2 shifted for structures and 3×3 shifted for energies, which are extrapolated from a Gaussian smearing of 0.2 eV. Each energy had a search for lower electronic states. rev-vdW-DF2's also tested for a magnet, and the other methods have spin only where it found one. Wavenumbers are with the slab held still, so by the reduced mass the stretch of a bond to one of its atoms is too low, by up to about half where that atom is much the lighter. Reactants and products are each at their lowest found, and apart, from runs that aren't among those timed here. Atoms count as bonded within 1.22 times the sum of their covalent radii plus 0.1 Å, and hollows of different stacking aren't told apart.", "search": "The learned potential PET-MAD began 18 scans and 40 guesses with the bonds half made, and refined the lowest, which it also tried at 24 other places. Another learned potential climbed from 32 copies of the lowest tops. DFT tried 4 of the lowest paths, and a lower one may exist. Moves between sites and conformers are taken to be faster than the step. One calculator jumped between all these structures, which is the likely cause of any warning on its trajectory's energy.", "known_errors": ["Against 15 barriers of small molecules on Ru, Rh, Ir and NiAl, derived from measurements (three are those of functionals that match molecular beams, one of them RPBE), the mean absolute error was 0.41 eV (46% of the mean size) in rev-vdW-DF2, 0.50 (55%) in r²SCAN+rVV10, 0.35 (39%) in optB88-vdW and 0.16 (18%) in RPBE. On average rev-vdW-DF2 put the 7 from the gas 0.56 eV (77%) too low, the 5 splittings on the surface 0.29 eV (31%) too low and the 3 recombinations 0.28 eV (22%) too high. In rev-vdW-DF2, 29 differences between them of over 0.2 eV (0.87 on average) were 58% off, and 86% had the right sign. So rev-vdW-DF2 missed our pass mark (0.2 eV and 25%, with differences under 50% off and 85% right in sign). RPBE met it. Trends between faces are barely tested. No measured case had a halogen, a precursor or a large ligand, or was on Mo or a silicide.", "A random 162 steps were searched again on PET-MAD alone, about three times as hard and from another seed. In rev-vdW-DF2 its top was over 0.1 eV lower (about 14% of a typical barrier) in 24, and that much higher in 11. Only 10 of the lower ones were converged saddles that lead to the products, and those were at most 0.5 eV lower.", "As a test of the program alone, VASP made r²SCAN+rVV10 single points on the same structures for 1099 steps of smaller fragments without spin. Its barriers differed from our DFT code's by a mean 0.004 eV (0.6% of their mean size), and by at most 0.03."], "outcome": "The top is a saddle that was converged on DFT's forces, with a negative curvature along its mode. DFT relaxations from its two sides gave the structures before and after it. Those could stop at 0.05 eV/Å, so either may be a shelf and no true minimum.", "top_above_the_reactants_eV": {"rev-vdW-DF2": 0.29, "r²SCAN+rVV10": 0.31, "optB88-vdW": 0.32, "RPBE": 0.29, "range": "0.03 eV, 10% of their mean size (0.03 eV without RPBE)"}, "reaction_energy_eV": {"rev-vdW-DF2": 0.35, "r²SCAN+rVV10": 0.38, "optB88-vdW": 0.36, "RPBE": 0.46, "range": "0.11 eV, 28% of their mean size (0.03 eV without RPBE)", "signs": "agree"}, "rates": {"about": "By transition-state theory, at kT/h over the highest in free energy of the top and the two sides, with no tunnelling, diffusion or count of equivalent paths. Where two fragments meet, a constant is per site, and is to be multiplied by both coverages. The adsorbate's atoms vibrate harmonically on a rigid slab, with imaginary modes and those under 50 cm⁻¹ raised to that, which understates the entropy of what is loosely bound.", "°C": [200, 300, 400], "forward": {"rev-vdW-DF2_zero_point_change_to_the_top_eV": -0.08, "rev-vdW-DF2_prefactor_over_the_top_at_300_°C_per_s": "1.3e+13", "log10_rate_constant_per_s": {"rev-vdW-DF2": [9.4, 10.1, 10.6], "r²SCAN+rVV10": [9.0, 9.8, 10.3], "optB88-vdW": [9.2, 10.0, 10.5], "RPBE": [8.2, 9.1, 9.7], "range": [1.2, 1.0, 0.9], "range_without_RPBE": [0.4, 0.3, 0.3]}}, "backward": "In every method its free energy only falls, so it's at the theory's ceiling of kT/h, about 1e13 per s."}, "in_rev-vdW-DF2": {"apart": {"SiH2N(CH3)2*": "N to 1 Si; Si to 2 Mo and 2 Si; H to 1 Mo", "SiHN(CH3)2*": "N to 1 Mo; Si to 2 Mo and 1 Si", "H*": "H to 3 Mo"}, "along_the_path": {"before": {"eV_against_the_top_on_the_structures_mesh": -0.29, "parting_Si10–H12_Å": 1.69, "bonded": "N to 1 Si; Si to 2 Mo and 2 Si; H to 1 Mo"}, "top": {"eV_against_the_top_on_the_structures_mesh": 0.0, "parting_Si10–H12_Å": 2.53, "bonded": "N to 1 Si; Si to 2 Mo and 2 Si; H to 1 Mo"}, "after": {"eV_against_the_top_on_the_structures_mesh": -0.02, "parting_Si10–H12_Å": 2.82, "bonded": "N to 1 Si; Si to 2 Mo and 2 Si; H to 1 Mo and 1 Si"}}, "at_the_top": {"bonds_to_the_slab_Å": {"N5–Si(s)": [1.94], "Si10–Mo(s)": [2.51, 2.55], "Si10–Si(s)": [2.54, 2.68], "H12–Mo(s)": [1.79]}, "own_bonds_Å": {"C1–N5": 1.48, "N5–C6": 1.48, "N5–Si10": 1.94, "Si10–H11": 1.5}, "bader_charge_e": -0.7, "bader_charges_e": {"C1": 0.29, "N5": -1.49, "C6": 0.29, "Si10": 1.05}, "work_function_eV": {"clean": 4.7, "with_it": 4.17}, "d_band_centre_of_the_bonded_atoms_when_clean_eV": -0.28, "largest_move_of_a_slab_atom_Å": 0.15, "wavenumbers_cm-1": "445i 89 112 141 204 214 220 248 309 315 353 429 492 508 537 748 879 1007 1070 1109 1141 1202 1376 1403 1420 1428 1440 1445 1555 2087 2914 2918 2984 2986 3005 3018", "structure_Å": "C1 0.00 0.00 2.72; H2 -0.02 -1.10 2.75; H3 -0.02 0.39 3.75; H4 0.93 0.33 2.23; N5 -1.17 0.51 1.97; C6 -2.42 0.03 2.59; H7 -2.46 0.37 3.64; H8 -2.46 -1.07 2.56; H9 -3.28 0.44 2.05; Si10 -1.21 2.39 1.49; H11 -1.21 3.03 2.85; H12 1.29 2.38 1.14; Si(s) -1.07 0.31 0.05; Mo(s) -2.66 2.36 -0.56; Mo(s) 0.45 2.59 -0.44; Si(s) -1.14 4.60 -0.01"}}, "notes": ["In rev-vdW-DF2, r²SCAN+rVV10, optB88-vdW, RPBE the top lies below the reactants or the products, so the barrier is only the rise to the higher of those."], "run_times": ["a search for a fragment's poses with the learned potential PET-MAD (84 atoms): 786 s on 16 vCPUs (Intel Xeon).", "a search for a step's saddles with the learned potential PET-MAD (84 atoms): 634 s on 16 vCPUs (Intel Xeon).", "rev-vdW-DF2 search for a saddle and its ends in our DFT code, with the learned potential PET-MAD choosing the steps, 2 runs (84 atoms): 326 to 958 s each on 16 vCPUs (AMD EPYC, Intel Xeon).", "rev-vdW-DF2 relaxation of a slab in our DFT code (72 atoms): 31 s on 16 vCPUs (AMD EPYC).", "rev-vdW-DF2 single point on a slab in our DFT code, with a search for lower electronic states, 3 runs (72 to 84 atoms): 15 to 250 s each on 16 vCPUs (AMD EPYC).", "r²SCAN+rVV10 single point on a slab in our DFT code, with a search for lower electronic states, 2 runs (72 to 84 atoms): 108 to 342 s each on 16 vCPUs (AMD EPYC, Intel Xeon).", "optB88-vdW single point on a slab in our DFT code, with a search for lower electronic states, 2 runs (72 to 84 atoms): 43 to 53 s each on 16 vCPUs (AMD EPYC).", "RPBE single point on a slab in our DFT code, with a search for lower electronic states, 2 runs (72 to 84 atoms): 35 to 60 s each on 16 vCPUs (AMD EPYC, Intel Xeon).", "searches for saddles and their ends with a learned potential, and not DFT (84 atoms): 38 s on one shared H100.", "rev-vdW-DF2 force constants of an adsorbate by finite differences in our DFT code, 2 runs (84 atoms): 573 to 602 s each on 16 vCPUs (AMD EPYC)."]}